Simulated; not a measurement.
{"formula": "LiPuSnCl6", "space_group": "P-31c", "property": "magnetic ordering temperature, exchange couplings and magnons", "method": {"name": "r²SCAN+U (U = 1 eV on Pu) fit to collinear orders' energies, with a classical Monte Carlo", "program": "The DFT code and UppASD 6.0.2", "known_error": "Our tests had too few crystals with such spins to give its error."}, "notes": ["These values belong to the calculated collinear order, which may well not be the real one, and another order would have others.", "The couplings are from the energies of collinear orders, with the relaxed crystal held. 9 runs were made, in cells of up to 36 atoms. The k-meshes have 12 to 32 points. The order's distortion, which is averaged out of the structure, is left out of these runs too. It lowers the calculated order, so the model can understate that order's stability and its ordering temperature.", "The Curie–Weiss temperature is much rougher than an ordering temperature, and can have the wrong sign where couplings compete.", "With the same couplings, quantum spins S would have mean-field and Curie–Weiss temperatures (S + 1)/S times as large as these classical ones.", "With a U the couplings and magnons may still be too strong. Classical spins order too low, which can hide that in the temperature.", "The remaining notes are on the crystal's structure and ground state.", "With spin–orbit coupling a gap in r²SCAN+U is usually too narrow, so it needn't be nearer the real one than the gap without.", "r²SCAN+U can choose the wrong magnetic order, or give one to a crystal that really has none."], "caution": "Some of these results are doubtful; see the notes after them.", "structure": {"cell": {"a": 6.788, "c": 12.343}, "sites": [["Li", "2c", "1/3", "2/3", 0.25], ["Pu", "2d", "2/3", "1/3", 0.25], ["Sn", "2b", 0, 0, 0], ["Cl", "12i", 0.0163, 0.3563, 0.13]], "relaxed_in": "r²SCAN+U (U = 1 eV on Pu)", "starting_structure": "a calculated one from the Alexandria database"}, "values": {"curie_temperature_K": null}, "ground_state": {"method": "r²SCAN+U", "program": "dft", "energy_above_hull_meV_per_atom": 43, "magnetic_order": "ferromagnetic", "kind_of_order_is_decided_in_this_method": false}, "notes_on_the_results": {"notes": ["The fit is too poor for any of the figures below to be given as a value. Such a misfit comes from couplings of more than two spins, from orbitals that are filled differently in different orders, or from longer couplings than could be fitted.", "They are fitted to E = −Σ J e·e over pairs of unit vectors, so a positive J favours parallel spins. There are 2 couplings, out to 7.3 Å, which take in those of longer bonds. Of the couplings, 1 is too small to tell from none, and taken as none. The fit misses the energies by 0.05 meV per spin, where those energies span 0.19 meV per spin. The spins are Pu 5.0 μB, by the orders' net moments. Spin–orbit coupling is left out, and the functional describes the f moments of Pu badly, so what follows may be far from the truth.", "The chief couplings in meV, each with the first atom's number of such neighbours: Pu–Pu +0.03 (6 at 7.31 Å).", "All of one atom's couplings add up to: Pu +0.16 meV.", "In the model this order is stable against every small turn, so no spiral, canting or other order lies lower.", "In a classical Monte Carlo (UppASD) it orders at 0.46 K, against 0.64 K in mean field. The Curie–Weiss temperature is +0.64 K for these classical spins.", "Magnons, by UppASD's linear spin-wave theory without anisotropy: their band is 0.13 meV wide, and the stiffness D of ħω = Dq² is 0.43 meV Å², the geometric mean of three principal values that run from 0.25 to 1.3. That is an exchange stiffness A of 0.00 pJ/m.", "The remaining notes are on the crystal's structure and ground state.", "The ground state's moments on plutonium are the spins alone, without the orbital moments that spin–orbit coupling brings. The real moments on plutonium, and their order, may be quite different, or they may vanish.", "The magnetic order is undecided, since the lowest states are too close to rank with confidence.", "The gap depends on the order: in r²SCAN+U and on the same k-points, another state, with opposed spins and no net moment, has a gap that is 0.05 eV wider.", "An order of the f orbitals strains the crystal by up to 0.5% and shifts atoms by up to 0.01 Å, which is averaged out in the structure that is given."]}, "run_times": {"this_property": ["r²SCAN+U single point, 2 runs (18 atoms, 32 k-points, spin-polarised): 2.8 to 3.2 min each on 4 vCPUs (Intel Xeon).", "r²SCAN+U single point, 7 runs (36 atoms, spin-polarised): from 39 s (12 k-points) to 3.5 min (16 k-points) on 16 vCPUs, summing to 12 min.", "UppASD, classical Heisenberg Monte Carlo temperature scan with the model's ground state and spin waves (2 spins and 6 couplings per cell, supercells of some thousands of spins): 21 s on 16 vCPUs (AMD EPYC).", "Together these used 3.6 vCPU-hours."]}}